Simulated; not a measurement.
{"material": "amorphous SiO₂/largely crystalline HfO₂ with an oxide layer of 75% Mg and 25% Ca", "family": "dipole layers between amorphous silica and largely crystalline hafnia", "design": {"dopant": "Mg", "codopant": "Ca", "share": 25}, "added_cations_1e14_per_cm2": {"Ca": 1.81, "Mg": 5.44}, "method": "Learned potentials made this structure. NEP89 quenched the two films, and PET-MAD relaxed them, and then, with every mass set to 25 u, melted the middle of the stack at 5000 K, held it at 3200 K for 4.5 ps, cooled it to 1400 K in 9 ps and then to 100 K, and relaxed it. r²SCAN at 500 eV (PAW, Γ point, dipole correction) then relaxed it for up to 12 steps, towards 0.12 eV/Å. Atoms tagged 0 stayed where the potentials put them, and those tagged 2 moved as one body. The undoped stacks' and crystalline oxides' values were calculated beforehand in the DFT code, with the same PAW files. A threshold shift is the vacuum step of a blank, which is the same stack with a layer of HfO₂, less this stack's.", "check_against_measurements": "This method missed its check: for six elements, differences between mean shifts were 0.32 V off, where 0.25 was allowed and predicting no change gives 0.44. That supports a large change's direction, and not its size. The other quantities are unchecked. No measured shift was compared for Ca.", "limits": "There is no silicon channel, gate metal or fixed charge, and the layer was put at the interface by hand. The potentials have no explicit long-range electrostatics. PET-MAD's energies favour large dipoles more than r²SCAN's do, so it probably exaggerates differences between layers. The slab's free faces can set its gap. The melt's height is fixed by an assumed volume for each oxide, which the added thickness mostly repeats.", "note": "This is one small glass. Its step scatters from glass to glass by 0.6 to 1.2 V, depending on the layer, so only the mean of many is a prediction. A state's shares are as the DFT code divides it among the atoms, and another division would give other shares.", "zero_of_the_shifts": "The blank only adds HfO₂ to HfO₂, which should shift nothing, yet its vacuum step lies 0.26 ± 0.05 V from that of the stack with no layer, for an unknown cause. So the zero of these shifts is unsure by about that much, and those from the blank were mostly more negative than the measured ones.", "threshold_shift_of_all_cells_V": {"mean": -0.391, "standard_error": 0.074, "cells": 128, "mean_from_the_stack_with_no_layer": -0.126}, "r2SCAN": {"vacuum_step_hafnia_less_silica_eV": -0.684, "slab_gap_eV": 4.283, "highest_filled_state_shares": {"O": 0.95, "Si": 0.0, "Hf": 0.04, "Mg": 0.02, "Ca": 0.0}, "lowest_empty_state_shares": {"O": 0.42, "Si": 0.0, "Hf": 0.55, "Mg": 0.01, "Ca": 0.01}, "threshold_shift_V": -1.145, "largest_force_left_eV_per_angstrom": 0.083, "dopants": {"Ca": {"effective_coordination_number": 4.56, "oxygen_bond_angstrom": 2.304, "share_of_its_oxygens_on_Si": 0.8, "share_of_its_oxygens_on_Hf": 0.2}, "Mg": {"effective_coordination_number": 4.47, "oxygen_bond_angstrom": 2.016, "share_of_its_oxygens_on_Si": 0.38, "share_of_its_oxygens_on_Hf": 0.67}}, "Si_O_Si_bridges": 45, "oxygens_on_one_Si": 7, "O_O_bonds": 0}, "structure_from_the_learned_potentials": {"cell_angstrom": [10.5, 10.5, 28.0], "elements": "O O Si O O Si O O O O Si Si O Si O O Si Si Si O Si O O O Si Si O O O O Si Si O O O O Si O O O O O Si O Si Si O Si O O O O Si O O O O O O O O Si O Si Si Si O O Si O O O O O Hf O O O O O O Hf Hf Hf Hf O Hf Hf O O O O O O O Hf O Hf O O O O O O Hf O Hf Hf O O Hf O Hf O O O O O Hf Hf Hf O O Hf O O O Hf O O O Hf Hf O O Hf O O O O Hf Hf O O Mg Mg O Mg O Mg O O O Mg O O Mg Ca Ca O", "tags": "1001110011011110011100101001010001101000000101000011000101100111111101012112212121111221111122222121122112221122212211111111222211122122121122221111111111111111", "positions_angstrom": [[7.304, 7.991, 11.842], [4.109, 6.675, 7.379], [1.584, 4.051, 7.902], [9.21, 9.623, 12.024], [5.435, 6.278, 11.236], [1.829, 5.626, 10.611], [2.352, 7.379, 5.626], [8.678, 5.124, 7.519], [2.431, 1.228, 9.741], [8.991, 3.622, 9.671], [1.629, 8.667, 6.346], [5.788, 7.47, 12.295], [0.526, 4.108, 13.47], [2.057, 8.44, 9.524], [8.662, 2.552, 12.161], [1.655, 8.47, 7.972], [7.398, 9.168, 8.435], [10.385, 5.471, 12.839], [7.724, 9.513, 11.42], [0.507, 6.012, 11.416], [3.836, 0.393, 6.204], [2.869, 3.189, 7.434], [4.725, 3.828, 13.039], [0.127, 3.354, 7.738], [3.684, 3.866, 11.831], [7.943, 5.652, 6.155], [7.91, 9.407, 5.335], [0.918, 9.028, 10.542], [6.96, 10.434, 7.515], [2.429, 6.929, 9.903], [5.672, 6.67, 7.799], [6.789, 10.482, 5.894], [5.194, 10.15, 5.654], [3.426, 9.276, 9.563], [6.675, 0.015, 12.071], [5.534, 3.272, 6.56], [0.327, 9.74, 11.884], [0.074, 8.82, 5.858], [6.182, 8.06, 8.494], [6.534, 6.389, 6.467], [7.602, 4.289, 5.283], [2.514, 9.981, 5.952], [3.943, 3.288, 6.204], [4.907, 0.609, 10.481], [9.007, 8.393, 6.061], [4.802, 10.388, 12.05], [3.984, 0.674, 7.809], [2.973, 6.073, 6.373], [8.116, 2.613, 7.186], [3.692, 1.853, 5.45], [0.589, 0.896, 11.679], [1.682, 4.434, 9.513], [9.042, 3.619, 8.034], [3.614, 4.779, 5.55], [7.008, 1.477, 5.25], [4.462, 3.902, 10.399], [8.846, 6.849, 5.508], [2.801, 5.198, 11.845], [5.988, 7.022, 13.816], [8.65, 8.45, 7.659], [5.913, 5.393, 8.767], [3.758, 0.338, 9.353], [8.906, 5.102, 12.158], [8.487, 3.845, 11.207], [2.153, 1.199, 11.321], [5.696, 4.97, 10.318], [4.795, 8.738, 12.114], [6.875, 4.058, 10.978], [7.038, 2.917, 6.02], [7.852, 9.705, 9.842], [1.665, 5.462, 7.124], [4.87, 0.88, 13.353], [0.394, 5.96, 22.744], [3.014, 0.06, 12.068], [1.181, 3.726, 15.599], [8.035, 7.701, 20.735], [5.314, 0.706, 20.93], [9.923, 2.189, 18.941], [8.079, 2.449, 22.69], [9.834, 9.438, 19.088], [0.389, 2.46, 22.749], [3.379, 9.609, 17.423], [0.713, 7.662, 18.84], [8.836, 5.96, 17.339], [3.341, 5.213, 17.494], [0.387, 9.462, 22.75], [6.787, 4.2, 22.317], [5.774, 7.682, 18.763], [1.897, 9.312, 18.811], [1.224, 1.401, 14.374], [7.774, 7.407, 16.239], [6.759, 2.331, 19.037], [8.035, 4.198, 20.732], [8.079, 9.446, 22.696], [5.314, 4.205, 20.927], [1.537, 7.711, 22.321], [0.064, 0.708, 20.933], [0.755, 0.56, 18.76], [2.784, 7.717, 20.734], [2.297, 0.909, 17.567], [9.779, 2.646, 15.538], [8.034, 0.697, 20.737], [5.314, 7.709, 20.929], [10.341, 5.161, 16.328], [0.676, 10.156, 15.129], [0.062, 7.71, 20.934], [4.199, 2.456, 21.216], [6.785, 7.701, 22.32], [2.136, 9.048, 15.893], [3.21, 2.916, 15.26], [1.535, 0.71, 22.324], [8.084, 5.945, 22.69], [9.45, 2.455, 21.218], [4.81, 0.639, 17.2], [5.638, 2.454, 22.744], [2.83, 9.462, 22.694], [2.08, 6.737, 17.805], [4.51, 3.527, 18.253], [6.266, 4.236, 18.802], [8.754, 9.322, 17.106], [8.862, 2.315, 17.244], [10.298, 0.316, 17.006], [4.538, 5.989, 19.113], [6.216, 0.484, 18.576], [2.785, 4.208, 20.731], [2.835, 5.96, 22.685], [2.832, 2.464, 22.693], [9.452, 5.954, 21.218], [7.059, 6.15, 18.548], [4.651, 9.48, 19.183], [7.159, 9.143, 18.433], [9.448, 9.457, 21.222], [6.784, 0.7, 22.321], [7.695, 0.7, 17.115], [5.641, 5.954, 22.741], [4.202, 5.957, 21.212], [4.952, 5.334, 16.256], [0.064, 4.205, 20.933], [9.784, 6.146, 19.104], [9.217, 9.563, 15.128], [1.54, 4.208, 22.319], [4.198, 9.458, 21.22], [5.637, 9.454, 22.748], [2.785, 0.714, 20.738], [1.012, 6.802, 15.746], [3.159, 1.59, 13.887], [10.314, 6.623, 13.948], [10.186, 2.32, 13.424], [4.822, 8.068, 17.046], [5.828, 6.982, 15.738], [0.85, 9.281, 13.308], [2.39, 5.432, 15.414], [2.002, 3.703, 17.426], [3.556, 2.272, 17.096], [2.654, 2.592, 12.016], [7.868, 4.081, 17.374], [4.054, 4.604, 14.699], [8.458, 7.807, 13.992], [6.446, 2.26, 12.643], [10.202, 7.786, 17.068]]}, "structure_after_r2SCAN": {"cell_angstrom": [10.5, 10.5, 28.0], "elements": "O O Si O O Si O O O O Si Si O Si O O Si Si Si O Si O O O Si Si O O O O Si Si O O O O Si O O O O O Si O Si Si O Si O O O O Si O O O O O O O O Si O Si Si Si O O Si O O O O O Hf O O O O O O Hf Hf Hf Hf O Hf Hf O O O O O O O Hf O Hf O O O O O O Hf O Hf Hf O O Hf O Hf O O O O O Hf Hf Hf O O Hf O O O Hf O O O Hf Hf O O Hf O O O O Hf Hf O O Mg Mg O Mg O Mg O O O Mg O O Mg Ca Ca O", "tags": "1001110011011110011100101001010001101000000101000011000101100111111101012112212121111221111122222121122112221122212211111111222211122122121122221111111111111111", "positions_angstrom": [[7.177, 7.958, 11.81], [4.109, 6.675, 7.379], [1.584, 4.051, 7.902], [9.142, 9.576, 11.997], [5.304, 6.268, 11.157], [1.774, 5.565, 10.608], [2.352, 7.379, 5.626], [8.678, 5.124, 7.519], [2.36, 1.166, 9.682], [8.926, 3.6, 9.656], [1.629, 8.667, 6.346], [5.655, 7.416, 12.25], [0.374, 3.868, 13.341], [2.024, 8.404, 9.525], [8.49, 2.423, 12.05], [1.655, 8.47, 7.972], [7.398, 9.168, 8.435], [10.294, 5.27, 12.752], [7.645, 9.483, 11.43], [0.37, 5.811, 11.312], [3.836, 0.393, 6.204], [2.869, 3.189, 7.434], [4.638, 3.745, 13.029], [0.127, 3.354, 7.738], [3.601, 3.817, 11.816], [7.943, 5.652, 6.155], [7.91, 9.407, 5.335], [0.841, 8.989, 10.484], [6.96, 10.434, 7.515], [2.352, 6.894, 9.932], [5.672, 6.67, 7.799], [6.789, 10.482, 5.894], [5.194, 10.15, 5.654], [3.399, 9.235, 9.567], [6.591, -0.02, 12.085], [5.534, 3.272, 6.56], [0.255, 9.683, 11.834], [0.074, 8.82, 5.858], [6.182, 8.06, 8.494], [6.534, 6.389, 6.467], [7.602, 4.289, 5.283], [2.514, 9.981, 5.952], [3.943, 3.288, 6.204], [4.841, 0.585, 10.481], [9.007, 8.393, 6.061], [4.742, 10.356, 12.036], [3.984, 0.674, 7.809], [2.973, 6.073, 6.373], [8.116, 2.613, 7.186], [3.692, 1.853, 5.45], [0.498, 0.845, 11.602], [1.705, 4.385, 9.501], [9.042, 3.619, 8.034], [3.614, 4.779, 5.55], [7.008, 1.477, 5.25], [4.351, 3.898, 10.37], [8.846, 6.849, 5.508], [2.713, 5.154, 11.873], [5.836, 6.838, 13.726], [8.65, 8.45, 7.659], [5.913, 5.393, 8.767], [3.715, 0.3, 9.34], [8.762, 4.986, 12.162], [8.341, 3.755, 11.165], [2.062, 1.172, 11.255], [5.601, 4.942, 10.289], [4.69, 8.707, 12.116], [6.749, 4.01, 10.951], [7.038, 2.917, 6.02], [7.797, 9.704, 9.855], [1.665, 5.462, 7.124], [4.76, 0.8, 13.37], [0.012, 5.679, 22.473], [2.923, 0.046, 12.031], [0.851, 3.351, 15.448], [7.652, 7.42, 20.464], [4.932, 0.425, 20.659], [9.528, 1.888, 18.694], [7.697, 2.169, 22.419], [9.486, 9.181, 18.832], [0.007, 2.179, 22.478], [3.051, 9.168, 17.184], [0.393, 7.375, 18.661], [8.607, 5.643, 17.088], [2.886, 4.735, 17.466], [0.005, 9.182, 22.479], [6.404, 3.92, 22.046], [5.473, 7.359, 18.577], [1.555, 9.048, 18.582], [0.976, 1.225, 14.315], [7.552, 7.108, 16.013], [6.542, 2.065, 18.408], [7.652, 3.918, 20.461], [7.697, 9.166, 22.425], [4.932, 3.925, 20.656], [1.154, 7.43, 22.05], [-0.318, 0.427, 20.662], [0.369, 0.271, 18.49], [2.402, 7.436, 20.463], [1.797, 0.395, 16.969], [9.42, 2.373, 15.343], [7.652, 0.417, 20.466], [4.932, 7.428, 20.658], [10.127, 4.889, 16.077], [0.497, 9.929, 15.112], [-0.32, 7.43, 20.663], [3.816, 2.176, 20.945], [6.403, 7.421, 22.049], [1.808, 8.503, 15.704], [2.969, 2.604, 15.191], [1.152, 0.43, 22.053], [7.702, 5.664, 22.419], [9.068, 2.174, 20.948], [4.39, 0.255, 16.932], [5.256, 2.173, 22.473], [2.448, 9.181, 22.424], [1.765, 6.338, 17.766], [4.03, 3.008, 18.26], [5.843, 3.987, 18.21], [8.428, 8.991, 16.854], [8.412, 1.971, 17.03], [9.835, 0.091, 16.803], [4.23, 5.646, 18.86], [5.869, 0.179, 18.23], [2.403, 3.928, 20.46], [2.453, 5.68, 22.414], [2.45, 2.183, 22.422], [9.07, 5.674, 20.947], [6.753, 5.859, 18.255], [4.306, 9.157, 18.918], [6.81, 8.848, 18.171], [9.066, 9.177, 20.951], [6.401, 0.42, 22.05], [7.282, 0.305, 16.715], [5.259, 5.674, 22.47], [3.82, 5.677, 20.942], [4.872, 4.756, 16.394], [-0.318, 3.925, 20.662], [9.482, 5.832, 18.865], [9.084, 9.223, 14.921], [1.157, 3.928, 22.048], [3.815, 9.177, 20.949], [5.254, 9.173, 22.477], [2.403, 0.434, 20.467], [0.885, 6.557, 15.602], [2.946, 1.294, 13.821], [10.299, 6.438, 13.832], [9.99, 2.059, 13.247], [4.516, 7.659, 16.826], [5.633, 6.574, 15.635], [0.819, 9.216, 13.229], [2.261, 5.076, 15.471], [1.548, 3.225, 17.329], [3.123, 1.828, 16.967], [2.555, 2.557, 11.949], [7.576, 3.849, 16.939], [3.887, 4.213, 14.753], [8.329, 7.453, 13.837], [6.372, 2.196, 12.837], [9.936, 7.492, 16.888]]}, "run_times": ["melt and quench of 2 cells with the learned potential PET-MAD, 64 runs (160 atoms): 2,763 to 6,867 s each on 4 vCPUs (AMD EPYC).", "r²SCAN relaxation, 128 runs (160 atoms): 96 to 1,149 s each on 16 vCPUs (AMD EPYC, Intel Xeon).", "HSE06 single point, 4 runs (160 atoms): 396 to 776 s each on 16 vCPUs (AMD EPYC, Intel Xeon)."]}